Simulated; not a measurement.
{"formula": "Al4(P2S6)3", "space_group": "C2", "property": "point defect", "of": {"defect": "Br on S's site", "site": ["S", "4c", 0.0773, 0.0158, 0.7556]}, "method": {"name": "HSE06 supercell at one k-point, with the atoms held where r²SCAN+rVV10 left them after a search in PBEsol, and corrected for its size", "program": "VASP 6.6.1, with our DFT code for the band gap and the permittivities, and pydefect 0.10.1 for the correction", "known_error": "Twenty donors' levels were 0.13 eV from measured ones on average, but the eight deeper than 0.1 eV were 0.3 off and the worst 1.2."}, "notes": ["Only the nearest neighbours are listed, so longer bonds may be left out.", "The remaining notes are on the crystal's structure and ground state.", "The gap in r²SCAN+rVV10 is typically 20 to 30% too narrow, by our tests."], "caution": "Some of these results are doubtful; see the notes after them.", "values": {"host_band_gap_eV": 3.21, "stable_charges": [1, 0, -1], "transition_levels": [{"charges": "+1/0", "above_valence_band_eV": 1.97, "below_conduction_band_eV": 1.24}, {"charges": "0/-1", "above_valence_band_eV": 1.97, "below_conduction_band_eV": 1.24}]}, "structure": {"cell": {"a": 17.579, "b": 10.152, "c": 6.72, "beta": 106.93}, "sites": [["Al", "2a", 0, 0, 0], ["Al", "2a", 0, 0.3489, 0], ["Al", "4c", 0.1741, 0.5222, 0.0011], ["P", "4c", 0.015, 0.6827, 0.1686], ["P", "4c", 0.1462, 0.1757, 0.8327], ["P", "4c", 0.1881, 0.1874, 0.1693], ["S", "4c", 0.08, 0.8466, 0.2535], ["S", "4c", 0.0773, 0.0158, 0.7556], ["S", "4c", 0.0784, 0.1773, 0.2327], ["S", "4c", 0.0853, 0.5127, 0.2326], ["S", "4c", 0.087, 0.6712, 0.7557], ["S", "4c", 0.0859, 0.3555, 0.7675], ["S", "4c", 0.246, 0.3584, 0.2469], ["S", "4c", 0.2467, 0.1782, 0.7478], ["S", "4c", 0.2485, 0.5214, 0.7483]], "relaxed_in": "r²SCAN+rVV10", "starting_structure": "a calculated one from the Materials Project"}, "ground_state": {"method": "r²SCAN+rVV10", "program": "our DFT code", "energy_above_hull_meV_per_atom": 0, "magnetic_order": "none"}, "notes_on_the_results": {"notes": ["Charges from +1 to −1 were calculated, in a supercell of 56 atoms whose images lie 10.2 Å apart. There, at one mean-value k-point, away from Γ, VASP relaxed 13 defect structures with PBEsol, and then, with r²SCAN+rVV10, the best at each charge that the defect held. A relaxation stops, often at its first step in the second functional, once it is predicted to gain under 4 meV more in the first or 8 meV in the second, and that gain is counted. One that runs out of steps may have up to 50 meV left. The size correction (after Kumagai and Oba) uses a static permittivity of 4.6 to 11.2 by axis. Of three sites it is on the one that is lowest at a charge of +1, by 0.10 and 0.39 eV in PBEsol. Its other charges were started only there, and on another site its levels may differ. Of the nine sites that S has, only three were calculated.", "VASP then ran HSE06 on three of the defect's structures and on the perfect cell, with the atoms held. Those are the states that were stable in r²SCAN or might become so, and the hybrid hasn't tested any other charge. The valence-band top is the perfect cell's highest level, moved by r²SCAN's step from its k-point to the true top, and the gap of 3.2 eV is HSE06's by our DFT code.", "As the Fermi level rises through the gap, the defect's charge goes from +1 to 0, then −1. (+1/0) lies 1.97 eV above the valence-band top and 1.24 eV below the conduction-band bottom. (0/−1) lies 1.97 eV above the valence-band top and 1.24 eV below the conduction-band bottom.", "Counting from the valence-band top, the study from r²SCAN+rVV10's energies, in the same gap, has (+1/0) at 1.92 eV; (0/−1) at 2.07 eV.", "At a charge of +1, it has 1 P at 2.24 Å, where S had 1 P at 2.00 Å and 1 Al at 2.42 Å (of which 1 Al is now 2.82 Å away). At a charge of 0, with one unpaired electron and 78% of the atoms' spin on one P, one Br and one S, it has 1 Al at 2.47 Å and 1 P at 2.55 Å, where S had 1 P at 2.00 Å and 1 Al at 2.42 Å, and lies 0.4 Å off the site. At a charge of −1, it has 1 Al at 2.34 Å and 1 P at 2.74 Å, where S had 1 P at 2.00 Å and 1 Al at 2.42 Å, and lies 0.5 Å off the site.", "The charge 0 is stable by only 0.01 eV, which is within this method's error, so it may not be stable at all. HSE06 often makes so wide a gap too narrow, by a few tenths of an eV or, in the widest, by over 2 eV, so levels may lie further from one edge or both than is given, and one just inside the true gap may be missed."]}, "run_times": {"this_property": ["Our DFT code, r²SCAN single point (28 atoms, 24 k-points): 21 s on 4 vCPUs (AMD EPYC).", "Our DFT code, r²SCAN single point (28 atoms, 60 k-points): 12 s on 16 vCPUs (AMD EPYC).", "Our DFT code, r²SCAN single point with band energies, 3 runs (28 atoms): from 12 s (24 k-points, bands at 17 k-points) to 31 s (24 k-points, bands at 67 k-points) on 16 vCPUs (AMD EPYC), summing to 55 s.", "Our DFT code, HSE06 single point with band energies (28 atoms, 30 k-points, bands at 3 k-points): 3.5 min on 32 vCPUs (AMD EPYC).", "Our DFT code, r²SCAN DFPT Γ-point phonons, permittivity and Born charges with their ground state (28 atoms, 32 k-points, further k-points of its own for the field's response): 3.2 min on 16 vCPUs (AMD EPYC).", "pydefect, finite-size charge corrections, 14 runs: 1 to 2 s each on 4 vCPUs, summing to 27 s.", "Its runs, timed or not, include those on the perfect crystal, and the semilocal search for the defect's structures."]}}